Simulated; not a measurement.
{"formula": "RbGaCr2O8", "space_group": "C2/m", "property": "point defect", "of": {"defect": "Ba on Rb's site"}, "method": {"name": "r²SCAN supercell at one k-point, searched from several starting structures in PBEsol, corrected for its size, and set against HSE06's band edges", "program": "VASP 6.6.1, with our DFT code for the band edges and the permittivity, and pydefect 0.10.1 for the correction"}, "notes": ["Charges from +1 to −1 were calculated, in a supercell of 48 atoms whose images lie 9.7 Å apart. There, at one mean-value k-point, away from Γ, VASP relaxed ten defect structures with PBEsol, and then, with r²SCAN, the best at each charge that the defect held. A relaxation stops, often at its first step in the second functional, once it is predicted to gain under 4 meV more in the first or 8 meV in the second, and that gain is counted. One that runs out of steps may have up to 50 meV left. The size correction (after Kumagai and Oba) uses a static permittivity of 5.4 to 9.1 by axis.", "Only the nearest neighbours are listed, so longer bonds may be left out. In such a compound of Cr, HSE06's gap may be too wide as well as too narrow, and the levels' depths err with it. The edges' error also passes into the formation energies of charged states, and of those with a shallow or localised carrier.", "The remaining notes are on the crystal's structure and ground state.", "In a chromate or an alkali metal's vanadate, the gap in r²SCAN can be too wide, as four were by 15 to 23% in our tests."], "caution": "Some of these results are doubtful; see the notes after them.", "structure": {"cell": {"a": 8.59, "b": 5.442, "c": 8.035, "beta": 95.94}, "sites": [["Rb", "2a", 0, 0, 0], ["Ga", "2c", 0, 0, 0.5], ["Cr", "4i", 0.3771, 0, 0.695], ["O", "4i", 0.2278, 0, 0.5518], ["O", "4i", 0.3231, 0, 0.8794], ["O", "8j", 0.0159, 0.2491, 0.327]], "relaxed_in": "r²SCAN", "starting_structure": "a calculated one from the Materials Cloud three-dimensional crystals database, as copied in the data set Massive Atomic Diversity"}, "values": {"host_band_gap_eV": 3.76, "stable_charges": [1, 0], "further_charges_may_be_stable": true, "transition_levels": [{"charges": "+1/0", "above_valence_band_eV": 2.57, "below_conduction_band_eV": 1.19, "kind": "electron localised at the defect"}], "formation_energy_with_fermi_level_at_valence_band_top_eV": {"+1": -1.61, "0": 0.96}, "formation_energy_with_fermi_level_in_mid_gap_eV": 0.27, "growth_for_these_energies": {"chemical_potentials_from_elements_at_0_K_eV": {"Ba": -7.78, "Rb": -3.66}, "in_equilibrium_with": ["solid Ga₂O₃ from the Materials Project", "solid Rb₂Cr₂O₇ from the Materials Project", "solid RbCr₃O₈ from the Materials Project", "solid Rb₂BaCr₂O₈ from our own calculations"]}, "unpaired_electrons": {"+1": 0, "0": 1}, "capture_of_a_carrier": {"charge_before": 0, "captures": "hole", "zero_phonon_line_eV": 2.57, "relaxation_energy_eV": 0.79, "mean_phonon_energy_meV": 90, "huang_rhys_factor": 8.8, "classical_barrier_to_nonradiative_capture_eV": 1.0, "emission_peak_if_radiative_eV": 1.78, "emission_width_at_300_K_eV": 0.65}}, "ground_state": {"method": "r²SCAN", "program": "our DFT code", "energy_above_hull_meV_per_atom": 0, "magnetic_order": "none"}, "notes_on_the_results": {"notes": ["Aligned by the mean electrostatic potential, HSE06's valence-band top lies 0.67 eV below r²SCAN's, and its conduction-band bottom 0.44 eV above r²SCAN's, whose gap is 2.65 eV with the supercell's settings. Unless it is said below, a deep level stays put while those edges move, so its depth changes by that edge's shift.", "At the level (+1/0) the electron is localised on a single Cr (one with 4 O neighbours). Its energy is taken from the orbital that it fills, in the distorted cell with that orbital empty, since r²SCAN would spread it out, and moves with the conduction-band bottom from r²SCAN to HSE06. It isn't known whether the defect can turn negative, since no starting structure put a second electron into the first one's distortion.", "At a charge of +1, it has 10 O at 2.87 to 3.06 Å, where Rb had 10 O at 2.95 to 3.22 Å. At a charge of 0 the defect has the localised electron. 63% of its orbital is on one Cr, with 10% on one O nearby. The Cr's 4 bonds to O, of 1.62 to 1.67 Å, lengthen by between 0.03 and 0.06 Å.", "By these energies the crystal can't form from O₂ at 1000 K and 1 bar (−1.10 eV for O), so the growth that needs the least of that gas is taken, whether or not it is the best.", "At a charge of 0 the defect can capture a hole from the valence-band top, which frees 2.57 eV. The atoms then move, by 1.9 amu^½ Å in mass-weighted distance, and give 0.79 eV to phonons, so the emission peaks at 1.78 eV. Of that relaxation, 0.38 eV is the correction for the cell's size, mostly for the ions' polarisation beyond it. The motion and its forces are only those within the cell. By the forces that set off that motion, the phonons' mean energy is 90 meV, and so the Huang–Rhys factor is 8.8. That makes the band 0.63 eV wide at half its height in the cold, and 0.65 eV at 300 K. The two states' parabolas cross 1.0 eV up, which is the classical barrier to capture without light. Any error in HSE06's gap passes into these energies. Stiff modes rule the phonons' mean energy, so the Huang–Rhys factor is a lower bound. The hole is taken from its band's edge, though by this method it first traps itself in this crystal, by 0.38 eV, which would lower the zero-phonon line by as much. In our tests in GaN, this method's emission peaks were 0.15 to 0.9 eV too low.", "At a charge of −1 the extra electrons spread widely from each of the search's usual starting structures that settled in PBEsol, whose conduction band lies too low. So four distorted starting structures were relaxed again at a k-point where that band lies 0.13 eV higher. None gave a settled structure with those electrons localised in the gap. A DX centre isn't ruled out.", "By this method an electron also traps itself in the perfect crystal, by 0.55 eV, so no more than the rest of its depth binds it to the defect.", "With the Fermi level less than 1.61 eV above the valence-band top its energy is below zero, so it would form until it had pushed the Fermi level back."], "on_the_method": {"known_error": "Twenty donors' levels were 0.15 eV from measured ones on average, but the seven deeper than 0.1 eV were 0.4 off and the worst 1.4; formation energies were 0.5 eV off for Schottky and Frenkel pairs, nearly all in halides, and a like calculation of neutral oxygen vacancies was 0.8 eV off."}}, "run_times": {"this_property": ["Our DFT code, r²SCAN single point (12 atoms, 48 k-points): 9 s on 4 vCPUs (Intel Xeon).", "Our DFT code, HSE06 single point with band energies (12 atoms, 63 k-points, bands at 5 k-points): 86 s on 16 vCPUs (AMD EPYC).", "Our DFT code, r²SCAN single point with band energies (12 atoms, 108 k-points, bands at 4 k-points): 12 s on 4 vCPUs (Intel Xeon).", "Our DFT code, r²SCAN DFPT Γ-point phonons, permittivity and Born charges with their ground state (12 atoms, 96 k-points, further k-points of its own for the field's response): 29 s on 16 vCPUs (AMD EPYC).", "pydefect, finite-size charge corrections, 14 runs: 2 s each on 4 vCPUs, summing to 28 s.", "Its runs, timed or not, include those on the perfect crystal, and any on an element, but not those behind its hull of competing phases."]}}